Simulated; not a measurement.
{"formula": "K2TiO3", "space_group": "Cmcm", "property": "point defect", "of": {"defect": "interstitial K"}, "method": {"name": "r²SCAN supercell at one k-point, searched from several starting structures in PBEsol, relaxed in VASP, given its energies by single points in our DFT code, corrected for its size, and set against HSE06's band edges", "program": "VASP 6.6.1 for the supercells' structures, with our DFT code for their energies, our DFT code for the band edges and the permittivity, and pydefect 0.10.1 for the correction", "known_error": "This sort of defect wasn't checked systematically, but donors' levels deeper than 0.1 eV were 0.4 eV from measured ones on average, and anion vacancies' 0.6 eV; formation energies were 0.5 eV off for Schottky and Frenkel pairs, nearly all in halides, and a like calculation of neutral oxygen vacancies was 0.8 eV off. All those tests but the oxygen vacancies' had VASP's energies for the supercells, and not our DFT code's. The cells weren't relaxed again in our DFT code, which would usually change the energies only slightly. A capture's relaxation and emission peak are more sensitive to that."}, "notes": ["Charges from +1 to −1 were calculated, in a supercell of 72 atoms whose images lie 10.0 Å apart. There, at one mean-value k-point, away from Γ, VASP relaxed six defect structures with PBEsol, and then, with r²SCAN, the best at each charge that the defect held. A relaxation stops, often at its first step in the second functional, once it is predicted to gain under 4 meV more in the first or 8 meV in the second, and that gain is counted. One that runs out of steps may have up to 50 meV left. The size correction (after Kumagai and Oba) uses a static permittivity of 7 to 24 by axis.", "Only its likeliest places were calculated, so a lower one may have been missed. Only the nearest neighbours are listed, so longer bonds may be left out. In such a compound of Ti, HSE06's gap may be too wide as well as too narrow, and the levels' depths err with it. The edges' error also passes into the formation energies of charged states, and of those with a shallow or localised carrier.", "The remaining notes are on the crystal's structure and ground state.", "In a wide-gap oxide of Ti, V, Nb, Ta, Mo or W, the gap in r²SCAN is typically 0 to 15% below the measured edge of absorption, by our tests."], "structure": {"cell": {"a": 10.029, "b": 6.955, "c": 5.446}, "sites": [["K", "8g", 0.1624, 0.1482, 0.25], ["Ti", "4c", 0, 0.5852, 0.25], ["O", "4c", 0, 0.8379, 0.25], ["O", "8e", 0.3737, 0, 0]], "relaxed_in": "r²SCAN", "starting_structure": "a calculated one from the Materials Project"}, "values": {"host_band_gap_eV": 5.19, "stable_charges": [1, 0], "further_charges_may_be_stable": true, "transition_levels": [{"charges": "+1/0", "above_valence_band_eV": 4.24, "below_conduction_band_eV": 0.95, "kind": "electron localised at the defect"}], "formation_energy_with_fermi_level_at_valence_band_top_eV": {"+1": -1.76, "0": 2.49}, "formation_energy_with_fermi_level_in_mid_gap_eV": 0.84, "growth_for_these_energies": {"favours_the_defect": "most", "chemical_potentials_from_elements_at_0_K_eV": {"K": 0.0}, "in_equilibrium_with": ["elemental K"]}, "opposite_growth": {"chemical_potentials_from_elements_at_0_K_eV": {"K": -2.27}, "in_equilibrium_with": ["O₂ gas at 1000 K and 1 bar", "solid K₂Ti₂O₅ from the Materials Project"], "adds_to_formation_energy_eV": 2.27}, "unpaired_electrons": {"+1": 0, "0": 1}, "capture_of_a_carrier": {"charge_before": 0, "captures": "hole", "zero_phonon_line_eV": 4.24, "relaxation_energy_eV": 1.0, "mean_phonon_energy_meV": 74, "huang_rhys_factor": 13.5, "classical_barrier_to_nonradiative_capture_eV": 2.64, "emission_peak_if_radiative_eV": 3.25, "emission_width_at_300_K_eV": 0.68}}, "ground_state": {"method": "r²SCAN", "program": "our DFT code", "energy_above_hull_meV_per_atom": 0, "magnetic_order": "none"}, "notes_on_the_results": {"notes": ["Aligned by the mean electrostatic potential, HSE06's valence-band top lies 0.69 eV below r²SCAN's, and its conduction-band bottom 0.54 eV above r²SCAN's, whose gap is 3.96 eV with the supercell's settings. Unless it is said below, a deep level stays put while those edges move, so its depth changes by that edge's shift.", "The formation energies and levels are from single points in our DFT code with r²SCAN, at the same k-point, on the structures that VASP relaxed: the perfect cell's and the defect's at a charge of +1, and also as the trapped electron distorts it. The elements' energies are our DFT code's too, as the chemical potentials are. The structures, the spins, the orbitals that decide which states count and the relaxation that follows a capture are VASP's. So are r²SCAN's own gap and band edges above, and the energy by which the perfect crystal traps a carrier, which therefore compares only roughly with the energies here.", "At the level (+1/0) the electron is localised on a single Ti (one with 5 O neighbours). Its energy is taken from the orbital that it fills, in the distorted cell with that orbital empty, since r²SCAN would spread it out, and moves with the conduction-band bottom from r²SCAN to HSE06. It isn't known whether the defect can turn negative, since no starting structure put a second electron into the first one's distortion.", "At a charge of +1, it has 5 O at 2.47 to 2.84 Å and 2 K at 2.73 to 2.87 Å, and one K atom has moved 1.4 Å away from it. At a charge of 0 the defect has the localised electron. 75% of its orbital is on one Ti. The Ti's 5 bonds to O, of 1.77 to 1.99 Å, lengthen by between 0.03 and 0.10 Å.", "At a charge of 0 the defect can capture a hole from the valence-band top, which frees 4.24 eV. The atoms then move, by 1.5 amu^½ Å in mass-weighted distance, and give 1.00 eV to phonons, so the emission peaks at 3.25 eV. Of that relaxation, 0.40 eV is the correction for the cell's size, mostly for the ions' polarisation beyond it. The motion and its forces are only those within the cell. By the forces that set off that motion, the phonons' mean energy is 74 meV, and so the Huang–Rhys factor is 14. That makes the band 0.64 eV wide at half its height in the cold, and 0.68 eV at 300 K. The two states' parabolas cross 2.6 eV up, which is the classical barrier to capture without light. Any error in HSE06's gap passes into these energies. Stiff modes rule the phonons' mean energy, so the Huang–Rhys factor is a lower bound. The hole is taken from its band's edge, though by this method it first traps itself in this crystal, by 0.72 eV, which would lower the zero-phonon line by as much. In our tests in GaN, this method's emission peaks were 0.15 to 0.9 eV too low.", "By this method an electron also traps itself in the perfect crystal, by 0.59 eV, so no more than the rest of its depth binds it to the defect.", "O₂ is taken as no richer than at 1000 K and 1 bar, and all else is at 0 K. With the Fermi level less than 1.76 eV above the valence-band top its energy is below zero, so it would form until it had pushed the Fermi level back."]}, "run_times": {"this_property": ["Our DFT code, r²SCAN single point (12 atoms, 75 k-points): 8 s on 4 vCPUs (AMD EPYC).", "Our DFT code, HSE06 single point with band energies (12 atoms, 36 k-points, bands at 2 k-points): 36 s on 16 vCPUs (AMD EPYC).", "Our DFT code, r²SCAN single point with band energies (12 atoms, 90 k-points, bands at 4 k-points): 8 s on 4 vCPUs (AMD EPYC).", "Our DFT code, r²SCAN DFPT Γ-point phonons, permittivity and Born charges with their ground state (12 atoms, 75 k-points, further k-points of its own for the field's response): 27 s on 16 vCPUs (AMD EPYC).", "pydefect, finite-size charge corrections, 15 runs: 2 to 7 s each on 4 vCPUs, summing to 40 s.", "Our DFT code, r²SCAN single point, 3 runs (1 k-point): from 30 s to 72 s (both of those: 73 atoms, charged cell) on 4 vCPUs (Intel Xeon), summing to 2.6 min.", "Our DFT code, r²SCAN single point with band energies (12 atoms, 90 k-points, bands at 16 k-points): 28 s on 4 vCPUs (Intel Xeon).", "Its runs, timed or not, include those on the perfect crystal, and any on an element, but not those behind its hull of competing phases."]}}